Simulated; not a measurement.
{"formula": "Sc2CoP", "space_group": "Amm2", "property": "relaxed structure and formation energy", "method": {"name": "r²SCAN", "program": "dft", "known_error": "On magnetic metals in our tests, it missed measured formation enthalpies by 0.08 eV per atom and volumes by 2% on average. Its competing phases and elements may have used any of our builds. Put on one zero, their energies agreed within 0.13 meV per atom in nine of ten, but about one magnetic run in fifty ended in another state."}, "notes": ["A learned potential took the relaxation's first steps, and DFT finished it. No distortion of lower symmetry was looked for, except any that an order of spins or orbitals brings, so the crystal may be unstable against one.", "The hull is built from a list of measured and predicted phases of these elements, in the same method. Most of those were relaxed by a learned potential and then loosely by DFT, which in a few left the potential's cell as it was.", "In our tests the cohesive energies of 22 transition metals missed by 0.4 eV per atom on average, and a compound carries its elements' errors in proportion.", "The states at the Fermi level are averaged over about 0.1 eV.", "A label such as Sc1 counts that element's sites, in the structure's order.", "The formation energy is relative to hcp Sc (ferromagnetic in r²SCAN, unlike the real metal; the moments lower that metal by about 40 meV per Sc atom), ferromagnetic fcc Co (lower in r²SCAN than its usual form) and black P (measured enthalpies usually start from red P or else from white P, which lies higher).", "Our list of phases has no other structure of this formula, so none was compared.", "r²SCAN puts the magnetic metals Cr, Fe and Co too low in energy beside many of their compounds, so one that has been made can seem unstable, most of all where that element is among its competing phases. In our tests, the formation energies of CoSb, Co₂P, Zr₂Co, HfCo₂, FeGe, FeSi and Cr₃Si lay about 0.1 to 0.2 eV per atom above measured ones, but those of Pt's alloys with Cr or Fe (CrPt₃, FePt, FePt₃ and Fe₃Pt) lay about as far below.", "r²SCAN can give a metal moments that are too large, or that the real one lacks, and can choose the wrong order."], "structure": {"cell": {"a": 3.794, "b": 3.593, "c": 9.815}, "sites": [["Sc", "2a", 0, 0, 0], ["Sc", "2b", 0.5, 0, 0.2828], ["Co", "2a", 0, 0, 0.7156], ["P", "2b", 0.5, 0, 0.5693]], "relaxed_in": "r²SCAN", "before_relaxation": {"source": "a calculated one from the Alexandria database", "space_group": "Amm2", "cell": {"a": 3.783, "b": 3.596, "c": 9.739}, "sites": [["Sc", "2a", 0, 0, 0], ["Sc", "2b", 0.5, 0, 0.2829], ["Co", "2a", 0, 0, 0.7138], ["P", "2b", 0.5, 0, 0.5707]]}}, "values": {"formation_energy_eV_per_atom": -0.958, "energy_above_hull_meV_per_atom": 36, "cohesive_energy_eV_per_atom": 5.0, "band_gap_eV": 0.0, "states_at_fermi_level_per_eV_per_atom": 0.44, "unenhanced_sommerfeld_coefficient_mJ_per_K2_per_mol_of_atoms": 1.04, "density_g_per_cm3": 4.46, "volume_Å3_per_atom": 16.72, "magnetic_order": "antiferromagnetic", "kind_of_order_is_decided_in_this_method": true, "net_moment_μB_per_formula_unit": 0.0, "dimensions_of_bonding": 3, "is_polar": true, "nearest_neighbours_Å": {"Co–P": 2.38, "Sc–Co": 2.69, "Sc–P": 2.7}, "neighbours": {"Sc1": "4 P at 2.70 Å, 3 Co (2 at 2.78 and 1 at 2.79 Å) and 8 Sc (2 at 3.36, 4 at 3.37 and 2 at 3.59 Å)", "Sc2": "4 Co at 2.69 Å, 3 P (2 at 2.76 and 1 at 2.81 Å) and 8 Sc (2 at 3.36, 4 at 3.37 and 2 at 3.59 Å)", "Co": "2 P at 2.38 Å (106° apart) and 7 Sc (4 at 2.69, 2 at 2.78 and 1 at 2.79 Å)", "P": "2 Co at 2.38 Å (106° apart) and 7 Sc (4 at 2.70, 2 at 2.76 and 1 at 2.81 Å)"}, "shortest_distances_of_other_pairs_Å": {"Co–Co": 3.59}, "lowest_mixture_of_other_formulas": [{"formula": "Sc3CoP2", "space_group": "Pnma", "share_of_atoms": 0.75, "formation_energy_eV_per_atom": -1.227, "structure_is_from": "Alexandria"}, {"formula": "ScCo", "space_group": "Pm-3m", "share_of_atoms": 0.25, "formation_energy_eV_per_atom": -0.295, "structure_is_from": "the Materials Project"}], "energy_above_that_mixture_meV_per_atom": 36}, "notes_on_the_results": {"notes": ["Through its 4 P, Sc1 shares edges with 6 Sc, and corners with 12 Sc (Sc–P–Sc 75 to 151°). Through its 3 P, Sc2 shares edges with 2 Sc, and corners with 14 Sc (Sc–P–Sc 75 to 139°). That count leaves out Co.", "The relaxed crystal is itself among the listed phases, one from Alexandria."]}, "run_times": {"relaxation_and_ground_state": ["The learned potential PET-OMat, first guess at the structure, which DFT may not use (4 atoms): 7 s on 4 vCPUs (Intel Xeon).", "r²SCAN single point (4 atoms, 144 k-points, spin-polarised): 6 s on 4 vCPUs (AMD EPYC).", "r²SCAN relaxation, 2 runs (4 atoms, spin-polarised): 45 s (576 k-points, 6 steps) and 2.5 min (3,200 k-points, 4 steps) on 4 vCPUs (Intel Xeon Platinum 8488C).", "r²SCAN relaxation, 2 runs (spin-polarised): 44 s (8 atoms, 1,600 k-points, 4 steps) and 60 s (4 atoms, 3,234 k-points, 5 steps) on 16 vCPUs (AMD EPYC).", "r²SCAN single point, 7 runs (light settings): from 7 s (4 atoms, 672 k-points) to 26 s (8 atoms, 384 k-points, spin-polarised) on 4 vCPUs (AMD EPYC), summing to 1.9 min.", "r²SCAN single point, 4 runs (8 atoms, spin-polarised): from 13 s (336 k-points, light settings) to 28 s (1,600 k-points) on 16 vCPUs (AMD EPYC), summing to 76 s.", "r²SCAN relaxation (8 atoms, 270 k-points, spin-polarised, 6 steps): 22 s on 16 vCPUs (AMD EPYC).", "r²SCAN single point with band energies (8 atoms, 1,600 k-points, bands at 300 k-points, spin-polarised): 42 s on 16 vCPUs (AMD EPYC).", "Together these used 87 vCPU-minutes."]}}